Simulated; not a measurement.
{"formula": "La3CuO6", "space_group": "Cmc2_1", "property": "relaxed structure and formation energy", "method": {"name": "r²SCAN", "program": "dft", "known_error": "On oxides and halides in our tests, it missed measured formation enthalpies by 0.07 eV per atom and volumes by 1% on average. Its competing phases and elements may have used any of our builds. Put on one zero, their energies agreed within 0.13 meV per atom in nine of ten, but about one magnetic run in fifty ended in another state."}, "notes": ["A learned potential took the relaxation's first steps, and DFT finished it. No distortion of lower symmetry was looked for, except any that an order of spins or orbitals brings, so the crystal may be unstable against one.", "The hull is built from a list of measured and predicted phases of these elements, in the same method. Most of those were relaxed by a learned potential and then loosely by DFT, which in a few left the potential's cell as it was.", "In our tests the cohesive energies of 22 transition metals missed by 0.4 eV per atom on average, and a compound carries its elements' errors in proportion.", "A label such as La1 counts that element's sites, in the structure's order.", "The formation energy is relative to double hcp La, fcc Cu and O₂ molecules.", "r²SCAN can choose the wrong magnetic order, or give one to a crystal that really has none."], "caution": "Some of these results are doubtful; see the notes after them.", "structure": {"cell": {"a": 9.367, "b": 11.782, "c": 5.731}, "sites": [["La", "4a", 0, 0.1058, 0], ["La", "8b", 0.1941, 0.3924, 0.036], ["Cu", "4a", 0, 0.3112, 0.5675], ["O", "4a", 0, 0.2865, 0.2427], ["O", "4a", 0, 0.4522, 0.7315], ["O", "8b", 0.1499, 0.2424, 0.7395], ["O", "8b", 0.159, 0.0108, 0.2718]], "relaxed_in": "r²SCAN", "before_relaxation": {"source": "a calculated one from the Alexandria database", "space_group": "Cmc2_1", "cell": {"a": 9.414, "b": 11.829, "c": 5.749}, "sites": [["La", "4a", 0, 0.1052, 0], ["La", "8b", 0.195, 0.3918, 0.0368], ["Cu", "4a", 0, 0.3113, 0.5672], ["O", "4a", 0, 0.287, 0.2407], ["O", "4a", 0, 0.4523, 0.7411], ["O", "8b", 0.1514, 0.2411, 0.7446], ["O", "8b", 0.1589, 0.0114, 0.2727]]}}, "values": {"formation_energy_eV_per_atom": -2.889, "energy_above_hull_meV_per_atom": 85, "cohesive_energy_eV_per_atom": 6.16, "band_gap_eV": 0.69, "gap_is_direct": false, "least_direct_gap_eV": 0.76, "density_g_per_cm3": 6.05, "volume_Å3_per_atom": 15.81, "magnetic_order": "ferromagnetic", "kind_of_order_is_decided_in_this_method": true, "net_moment_μB_per_formula_unit": 2.0, "dimensions_of_bonding": 3, "is_polar": true, "nearest_neighbours_Å": {"Cu–O": 1.88, "La–O": 2.34}, "neighbours": {"La1 and La2": "7 O at 2.34 to 2.81 Å", "Cu": "4 O (1 at 1.88, 2 at 1.90 and 1 at 1.91 Å) [CuO₄, with angles of 95, 97, 117 and 128°]", "O1 and O3": "1 Cu at 1.88 to 1.90 Å and 3 La at 2.45 to 2.61 Å", "O2": "1 Cu at 1.91 Å and 4 La (2 at 2.62 and 2 at 2.81 Å)", "O4": "4 La at 2.34 to 2.43 Å"}, "shortest_distances_of_other_pairs_Å": {"La–Cu": 3.38, "La–La": 3.64}, "lowest_mixture_of_other_formulas": [{"formula": "La2O3", "space_group": "P-3m1", "share_of_atoms": 0.5, "formation_energy_eV_per_atom": -3.683, "structure_is_from": "the Materials Project"}, {"formula": "LaCuO3", "space_group": "R-3c", "share_of_atoms": 0.5, "formation_energy_eV_per_atom": -2.266, "structure_is_from": "the Materials Project"}], "energy_above_that_mixture_meV_per_atom": 85}, "notes_on_the_results": {"notes": ["Through its 7 O, La1 shares edges with 8 La and 1 Cu, and corners with 2 La and 1 Cu. Through its 7 O, La2 shares a face with 1 La, edges with 5 La and 1 Cu, and corners with 5 La and 3 Cu. Through its 4 O, Cu shares edges with 3 La, and corners with 7 La.", "Another structure of this formula, one from OQMD in space group P2/m, lies 83 meV per atom below the crystal. That structure has a formation energy of −2.972 eV per atom and 14.9 Å³ per atom, and is listed with 10 atoms in its primitive cell. On its own mesh of k-points, that structure's gap is 1.1 eV in r²SCAN.", "The band gap is indirect, from a point near k = (0.58, 0, 0) to a point near k = (0.5, 0, 0.45). Both edges of the gap belong to the minority spin. The least direct gap within one spin lies at a point near k = (0.42, 0, 0). Here k is in the reciprocal axes of the conventional cell.", "Without a U, the gap in r²SCAN of a compound with moments on an open d shell can be several times too narrow."]}, "run_times": {"relaxation_and_ground_state": ["The learned potential PET-MAD, first guess at the structure, which DFT may not use (20 atoms): 11 s on 4 vCPUs (Intel Xeon).", "r²SCAN single point, 4 runs (20 atoms): from 23 s (54 k-points, light settings) to 41 s (64 k-points, spin-polarised, light settings) on 4 vCPUs (AMD EPYC), summing to 2.2 min.", "r²SCAN single point, 12 runs (spin-polarised): from 15 s (20 atoms, 72 k-points, light settings) to 2.6 min (40 atoms, 64 k-points) on 16 vCPUs, summing to 10 min.", "r²SCAN relaxation (20 atoms, 54 k-points, spin-polarised, 7 steps): 33 s on 16 vCPUs (AMD EPYC).", "r²SCAN single point with band energies, 3 runs (20 atoms, 128 k-points, spin-polarised): from 33 s (bands at 17 k-points) to 73 s (bands at 92 k-points) on 16 vCPUs (AMD EPYC), summing to 2.5 min.", "Together these used 3.7 vCPU-hours."]}}